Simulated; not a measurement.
{"formula": "LaRhPb", "space_group": "P-62m", "property": "optical response and colour of a metal", "method": {"name": "r²SCAN", "program": "dft", "known_error": "In our tests on 21 metals, its reflectance near 633 nm missed the measured one by 4 percentage points in the median, but by 19 to 28 in copper, TiN and AuAl₂, and in an earlier test by 38 in VN."}, "notes": ["The spectrum is that of independent particles, without local fields or spin–orbit coupling. The free electrons' damping isn't calculated, but taken as 0.1 eV. The transitions between bands are smeared by 0.1 eV, and their lifetimes, which would smooth peaks and dips, are left out.", "A reflectance is a flat surface's at normal incidence, and the colour is that of its mirror reflection in daylight. They and ε are means over polarisations. The film is free-standing and has that mean ε, and the sunlight is AM1.5G. The sphere is far smaller than the wavelength, and a value for a range is a mean over photon energy. The dip is the lowest clear local minimum from 390 to 750 nm, and its place is only rough.", "r²SCAN misplaces the f levels of La, so the transitions from or to them are unreliable.", "The lowest plasmon is taken as the first energy at which ε₁ rises through zero with an ε₂ under 2, or under 5 if that zero is sharp. The strongest peak of energy loss can lie far higher. Over 8 eV ε₁ often grazes zero, so the plasmon can be many eV wide, and another zero could have counted. Its energy hasn't been tested against measurement."], "structure": {"cell": {"a": 7.698, "c": 4.21}, "sites": [["La", "3f", 0.4124, 0, 0], ["Rh", "1a", 0, 0, 0], ["Rh", "2d", "1/3", "2/3", 0.5], ["Pb", "3g", 0.7479, 0, 0.5]], "relaxed_in": "r²SCAN", "starting_structure": "a calculated one from the Open Quantum Materials Database"}, "values": {"unscreened_plasma_energy_of_free_electrons_eV": 2.85, "least_unscreened_plasma_energy_over_polarisations_eV": 2.68, "polarisation_of_plasmon_and_onset": "along c", "lowest_plasmon_eV": 12.68, "interband_onset_eV": null, "reflectance_percent": {"450 nm": 50, "550 nm": 49, "633 nm": 53, "650 nm": 54}, "permittivity_at_633_nm": {"ε1": 2.4, "ε2": 21}, "dip_in_reflectance": {"wavelength_nm": 420, "reflectance_percent": 46}, "interband_ε2": {"0.5 eV": 44, "0.75 eV": 21, "1 eV": 20, "1.25 eV": 24, "1.5 eV": 25, "2 eV": 20, "3 eV": 15, "5 eV": 9.8}, "colour_CIELAB": {"L*": 76, "a*": 1, "b*": 1, "C*": 1}, "sunlight_absorbed_by_an_opaque_piece_percent": 47, "daylight_through_a_10_nm_film_percent": 23, "width_of_hyperbolic_range_eV": 0.0, "absorption_of_a_small_sphere_in_water_um2_per_um3": {"400 to 700 nm": 13, "700 to 1350 nm": 4.7}, "mean_interband_ε2_from_800_to_2500_nm": 25}, "ground_state": {"method": "r²SCAN", "program": "dft", "energy_above_hull_meV_per_atom": 0, "magnetic_order": "none"}, "notes_on_the_results": {"notes": ["The free electrons' plasma energy is 2.85 eV (2.7 across c and 3.2 along c). The plasmon is given for light polarised along c, where the crystal conducts best. That polarisation's ε₁ first rises through zero at 0.78 eV, but with an ε₂ of 14 that is too damped to count as a plasmon. The lowest zero that is sharp, or has little loss, is the plasmon at 12.68 eV.", "Up to 8 eV, the mean ε₂ of the transitions between bands has a local peak of 27 at 1.4 eV. For light polarised along c, the ε₂ of the transitions between bands is already over 1 at 0.3 eV, the lowest energy that is looked at, so no onset is given. A clear window, in which it stays under 1 just above the plasmon, is looked for only where the plasmon lies under 5 eV.", "The absorption of a small sphere of it in water has no strong, clear peak between 0.5 and 5 eV, but rises to 55 μm² per μm³ by 5 eV. The sphere's plasmon needs ε₁ near −3.5 and a small ε₂.", "From 2.52 eV to 2.95 eV, ε₁ is negative for one polarisation and positive for another, and that is the widest of several such stretches. But to count as hyperbolic it has to be larger in size than ε₂ in both, and no such range is 0.05 eV wide. Within that stretch it comes nearest at 2.70 eV, where ε is 3.6 + 17i across c and −3.8 + 18i along c."]}, "run_times": {"this_property": ["r²SCAN single point with independent-particle optics (9 atoms, 360 k-points, 177 bands, k·p interpolation between the k-points): 4.7 min on 4 vCPUs (Intel Xeon)."]}}